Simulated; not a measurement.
{"material": "R-3m PtCoO₂(0001) on Fd-3m ScNi₂(111)", "family": "joints between two conductors", "design": {"substrate": "ScNi2", "film": "PtCoO2", "fit": 1}, "method": "One abrupt interface between two stoichiometric slabs in vacuum, at 0 K, with the film strained to the substrate. Indices are on the axes of each space group's standard setting. Each crystal was relaxed beforehand in r²SCAN+rVV10 in VASP. The learned potential PET-MAD ranked its faces and endings, and with D3 chose the arrangement, and but for magnetic metals and some other magnets set the film's thinning and inner displacements and each slab's far face, which DFT holds as they are. r²SCAN+rVV10 in our DFT code (PAW, 480 eV, dipole correction) relaxed up to 6 Å on each side of the interface, and the same atoms of each slab alone, for up to three pairs of endings. The values are those of the pair with the highest work of separation less the cost of its two cuts, which is the potential's less what the bare slabs gain in DFT.", "check_against_measurements": {"summary": "The works were compared with published values for 30 pairs. The 6 pairs of solid elements, whose values rest on estimated surface energies, were 0.27 J/m² off (root mean square), but the 24 of a metal on a carbide, nitride or boride, mostly measured as liquid drops and then raised by 28% (the median by which the solid metals' calculated surface energies exceed their liquids' measured surface tensions), were 1.3 J/m² too high on average, and their differences hardly beat predicting none (1.15 against 1.26 J/m²). The work functions of 41 faces, nearly all of elements, were 0.31 eV off, and 0.11 eV too low on average. Works between other compounds, and the distance, are unchecked. About a fifth of the library was added after this comparison: most of its magnets, ordered alloys and semimetals, every crystal of over 24 atoms, and those with Pr, Nd or a noble gas.", "properties": {"work of separation": {"bar": "missed, with an error in a change of 1.18 J/m², against a bar of 0.45 and 1.44 for predicting no change", "least_change_taken_as_resolved": "1.45 J/m²"}, "contact potential": {"bar": "missed, with an error in a change of 0.41 eV, against a bar of 0.30 and 0.82 for predicting no change", "least_change_taken_as_resolved": "0.45 eV"}}}, "warnings": ["Nothing tests how far the two crystals would react in time, or whether this interface could be grown. Other faces, endings or oxygen contents can give very different values."], "substrate": {"formula": "ScNi2", "space_group": "Fd-3m", "lattice_lengths_A": [6.838, 6.838, 6.838], "face": "(111)", "cells_in_the_ending": 1, "outer_planes_before_relaxing": "Sc, Ni at 0.5 Å, Sc at 1.0 Å, Ni₃ at 2.5 Å", "on_the_relaxed_bare_face": "each element's outermost atom lies at a depth of 0.0 Å for Sc and 0.5 Å for Ni", "bare_work_function_eV": 3.78}, "film": {"formula": "PtCoO2", "space_group": "R-3m", "lattice_lengths_A": [2.815, 2.815, 17.819], "face": "(0001)", "cells_in_the_ending": 1, "outer_planes_before_relaxing": "Pt, O at 2.0 Å, Co at 3.0 Å", "on_the_relaxed_bare_face": "each element's outermost atom lies at a depth of 0.0 Å for Pt, 2.0 Å for O and 3.0 Å for Co", "note": "The lattice lengths are the unstrained crystal's, and the bare levels the strained film's.", "bare_work_function_eV": 5.33}, "fit": "3 cells of PtCoO₂(0001) on 1 of ScNi₂(111), with [1-100] along [10-1], in 20.2 Å² and 42 atoms; the film is strained by −0.9% and −0.9% in the plane and +0.5% along its normal", "values": {"work_of_separation_J_per_m2": 6.77, "shortest_distance_across_A": 2.56, "contact_potential_eV": 1.55}, "standard_errors": {}, "definitions": {"work_of_separation_J_per_m2": "The energy to part the interface into two relaxed slabs, with the film still strained.", "shortest_distance_across_A": "The shortest distance between an atom of the substrate and one of the film.", "contact_potential_eV": "The film's work function less the substrate's, on the bare faces that join."}, "search": ["the learned potential PET-MAD, with D3's dispersion, relaxed 48 placings of 6 pairs of endings, and has a work of separation of 6.40 J/m² for this one", "ScNi₂ ends, before relaxing and in one cell of its face, in Sc, Ni at 0.5 Å, Sc at 1.0 Å, Ni₃ at 2.5 Å", "PtCoO₂ ends, before relaxing and in one cell of its face, in Pt, O at 2.0 Å, Co at 3.0 Å"], "other_endings": ["in the same DFT with ScNi₂ ending in Ni₃, Sc at 1.5 Å, Ni at 2.0 Å, Sc at 2.5 Å, which ranks 1.06 J/m² behind: contact potential +0.55 eV and work of separation 5.74 J/m², with a bare work function of 4.78 eV for ScNi₂ and Pt–Ni nearest across (its joined cell's furthest atom, of Pt, moved 0.48 Å)", "in the same DFT with PtCoO₂ ending in O, Co at 1.0 Å, O at 1.9 Å, which ranks 1.91 J/m² behind: contact potential +4.13 eV and work of separation 4.95 J/m², with a bare work function of 7.90 eV for PtCoO₂ and O–Sc nearest across (its joined cell's furthest atom, of Sc, moved 0.38 Å)"], "bonding": "shortest distance across 2.56 Å (Pt–Sc, the film's atom first); contacts within 1.17 times their covalent radii and 0.7 Å of both atoms' shortest: Pt–Sc 29.6 per nm² at 2.56–2.85 Å, Pt–Ni 14.8 per nm² at 2.59 Å", "structure": {"cell_A": [[4.835, 0.0, 0.0], [-2.418, 4.187, 0.0], [0.0, 0.0, 35.84]], "symbols": "Ni Ni Ni Sc Ni Sc Ni Ni Ni Sc Ni Sc Ni Ni Ni Sc Ni Sc O Co O Pt O Co O Pt O Co O Pt O Co O Pt O Co O Pt O Co O Pt", "substrate_atoms": 18, "positions_from_the_learned_potential_A": [[1.22, 2.08, 7.04], [3.61, 2.08, 7.04], [2.42, 0.02, 7.04], [2.42, 4.18, 8.17], [-0.0, 2.79, 8.92], [2.42, 1.39, 9.34], [-1.21, 3.49, 10.85], [1.21, 3.49, 10.84], [0.0, 1.39, 10.85], [2.41, 1.39, 12.29], [4.83, 0.0, 12.8], [-0.0, 2.79, 13.34], [3.61, 0.71, 14.74], [1.23, 0.7, 14.73], [2.41, 2.77, 14.73], [-0.0, 2.78, 16.43], [2.42, 1.39, 16.77], [2.42, 4.18, 16.94], [2.42, 1.4, 28.8], [3.23, 0.0, 27.92], [1.62, 2.79, 26.91], [1.61, 2.79, 24.94], [1.62, 2.78, 22.94], [2.42, 1.39, 21.97], [0.81, 4.17, 21.01], [3.12, 0.01, 18.83], [0.01, 2.79, 28.8], [0.81, 1.4, 27.92], [1.62, 0.0, 26.91], [-0.8, 4.18, 24.94], [-0.81, 4.18, 22.94], [0.0, 2.79, 21.98], [0.79, 1.39, 21.01], [0.86, 1.47, 18.83], [0.01, 0.0, 28.8], [-1.61, 2.79, 27.92], [-0.8, 1.4, 26.91], [4.03, 1.39, 24.94], [4.03, 1.39, 22.94], [2.42, 4.18, 21.97], [-1.6, 2.79, 21.01], [3.26, 2.69, 18.83]], "relaxed_positions_A": [[1.22, 2.08, 7.04], [3.61, 2.08, 7.04], [2.42, 0.02, 7.04], [2.42, 4.18, 8.17], [-0.0, 2.79, 8.92], [2.42, 1.39, 9.34], [-1.21, 3.49, 10.85], [1.21, 3.49, 10.84], [0.0, 1.39, 10.85], [2.41, 1.4, 12.3], [4.83, -0.0, 12.79], [-0.01, 2.79, 13.37], [3.6, 0.72, 14.72], [1.23, 0.7, 14.73], [2.4, 2.77, 14.72], [-0.0, 2.78, 16.48], [2.42, 1.39, 16.78], [2.41, 4.18, 16.92], [2.42, 1.4, 28.84], [3.23, 0.0, 27.96], [1.62, 2.79, 26.95], [1.61, 2.79, 24.98], [1.62, 2.78, 22.98], [2.42, 1.39, 21.99], [0.81, 4.17, 21.03], [3.14, 0.01, 18.84], [0.01, 2.79, 28.84], [0.81, 1.4, 27.96], [1.62, 0.0, 26.95], [-0.8, 4.18, 24.98], [-0.81, 4.18, 22.98], [-0.0, 2.78, 22.0], [0.79, 1.39, 21.03], [0.85, 1.44, 18.84], [0.01, 0.0, 28.84], [-1.61, 2.79, 27.96], [-0.8, 1.4, 26.95], [4.03, 1.39, 24.98], [4.03, 1.39, 22.98], [2.42, 4.18, 21.99], [-1.6, 2.79, 21.03], [3.26, 2.72, 18.84]], "largest_force_eV_per_A": 0.045}, "run_times": ["structure search with the learned potential PET-MAD and D3 (42 atoms): 120 s on 16 vCPUs (AMD EPYC).", "r²SCAN+rVV10 relaxation of a slab in our DFT code, 7 runs (18 to 42 atoms): 27 to 122 s each on 16 vCPUs (AMD EPYC).", "r²SCAN+rVV10 single point of a slab in our DFT code, 7 runs (18 to 42 atoms): 22 to 124 s each on 16 vCPUs (AMD EPYC)."]}